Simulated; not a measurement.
{"formula": "BiAsS3", "space_group": "Pnma", "property": "refractive index and optical absorption", "method": {"name": "r²SCAN+rVV10 by independent particles, moved to HSE06's gap, without excitons, local fields, phonons or spin–orbit coupling", "program": "dft", "known_error": "In our test on PbTe, whose gap spin–orbit coupling nearly closes, this method falsely made it a solar cell of 28% efficiency."}, "notes": ["Local fields, which are strong in a molecule or a molecular ion, would lower the index most along its bonds, and can halve the birefringence. If p, d or f levels of Bi form a band edge, spin–orbit coupling mixes them, which can brighten a weak or forbidden transition, though not one that parity forbids, and can shrink the spread between polarisations.", "The onsets share the error of HSE06's gap. In our tests on 56 compounds of Tl, Pb or Bi, HSE06 without spin–orbit coupling missed the measured gap by 0.5 eV on average, and was usually too wide.", "The remaining notes are on the crystal's structure and ground state.", "The ground state's two gaps alone don't show whether spin–orbit coupling has inverted the bands.", "Without spin–orbit coupling, the gap in r²SCAN+rVV10 of a compound of Pb, Bi or Po can be far wider than the real one, as it is in PbTe and Bi₂Te₃.", "With spin–orbit coupling a gap in r²SCAN+rVV10 is usually too narrow, unless the bands are inverted, so it needn't be nearer the real one than the gap without."], "caution": "Some of these results are doubtful; see the notes after them.", "structure": {"cell": {"a": 7.889, "b": 9.791, "c": 6.417}, "sites": [["Bi", "4a", 0, 0, 0], ["As", "4c", 0.0192, 0.25, 0.483], ["S", "4c", 0.1103, 0.25, 0.8186], ["S", "8d", 0.1764, 0.0733, 0.3614]], "relaxed_in": "r²SCAN+rVV10", "starting_structure": "a calculated one from the Alexandria database"}, "values": {"refractive_index_at_long_wavelengths": 3.25, "electronic_permittivity": 10.6, "refractive_index_at_589_nm": 4.22, "refractive_index_at_589_nm_by_polarisation": {"along a": 4.55, "along b": 4.11, "along c": 3.98}, "birefringence_at_long_wavelengths": 0.051, "birefringence_at_589_nm": 0.564, "abbe_number": null, "onset_of_direct_absorption_at_1_per_μm_eV": 1.69, "onset_above_band_gap_eV": 0.5, "onset_of_direct_absorption_at_10_per_μm_eV": 2.18, "direct_absorption_at_589_nm_per_μm": 6.7, "efficiency_of_an_ideal_solar_cell_0.5_μm_thick_by_direct_absorption_percent": 20.0}, "ground_state": {"method": "r²SCAN+rVV10", "program": "dft", "energy_above_hull_meV_per_atom": 45, "magnetic_order": "none"}, "notes_on_the_results": {"notes": ["Spin–orbit coupling takes much of HSE06's gap, so this spectrum, which lacks it, may be far from the real one.", "Every transition is moved up by 0.30 eV, which makes the least direct gap 1.18 eV, as in HSE06. That is also its band gap.", "The transition across r²SCAN+rVV10's least direct gap, at Γ, is weak: its Kane energy 2|p|²/m is 0.09 eV, as a mean over polarisations (0.00 along a, 0.00 along b and 0.27 along c). The first transition at that point whose mean Kane energy is 1 eV or more lies 0.34 eV higher.", "Direct absorption that is under 1 per μm, but can still matter in a thick piece, begins at the least direct gap of 1.18 eV.", "Some polarisation reaches 1 per μm at 1.54 eV, and at 2.02 eV all of them do, a spread of 0.48 eV. By axis, it is first reached at 1.90 eV along a, 2.02 eV along b and 1.54 eV along c.", "Up to 8 eV, the mean ε₂, smoothed, has peaks of 14 at 3.1 eV and 15 at 3.9 eV.", "Light of 589 nm lies above the direct gap, so the index there is the real part of a complex one, which we haven't tested and which can change fast with the wavelength. The mean index rises by 0.4066 from 656 to 486 nm, for an Abbe number of 7.9, which doesn't count, since the crystal absorbs at or near those wavelengths.", "Sunlight (AM1.5G) offers 40.9 mA/cm² above the band gap of 1.18 eV, of which a film 500 nm thick on a mirror, with no reflection at its front, absorbs 24.9. With only the radiative loss of a perfect absorber with that gap, a film's efficiency would be 20.0%.", "Spin–orbit coupling, which is left out, narrows the least direct gap by 0.66 eV, and may move the onsets by as much. The absorption at 589 nm could then be much stronger. A solar cell's efficiency could be far from this one.", "Spin–orbit coupling may invert these bands, which would make this spectrum's edge false.", "The remaining notes are on the crystal's structure and ground state.", "The crystal's relaxation began in space group Pna2_1 with 20 atoms in the primitive cell, and ended within 0.03 Å of the higher symmetry of space group Pnma."]}, "run_times": {"this_property": ["HSE06 single point with band energies (20 atoms, 54 k-points, bands at 3 k-points): 66 s on 32 vCPUs (AMD EPYC).", "r²SCAN+rVV10 single point with independent-particle optics, 2 runs (20 atoms, 72 k-points): 24 s (1 k-point for the optics, 30 empty bands) and 5.9 min (91 empty bands) on 16 vCPUs (AMD EPYC).", "Together these used 2.3 vCPU-hours."]}}